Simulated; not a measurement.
{"formula": "Zr6CuIn2", "space_group": "P-62m", "property": "electric field gradients and quadrupole couplings", "method": {"name": "r²SCAN", "program": "dft", "known_error": "In our tests on 74 crystals, 83 quadrupole couplings of various elements lay typically 10% from the measured ones, and within 25% four times in five, though small ones can be far off."}, "notes": ["The gradients are for atoms at rest. Vzz is the tensor's principal value of largest size. A coupling is the size of eQVzz/h, for the isotope's tabulated quadrupole moment Q (Stone, IAEA, INDC(NDS)-0833, 2021). A site's number counts its element's sites in the structure's order.", "Spin–orbit coupling is left out, which can move the gradients at and beside In. In our tests it moved some heavy elements' by next to nothing, and Bi's in Bi₂Se₃ by over half."], "caution": "Some of these results are doubtful; see the notes after them.", "structure": {"cell": {"a": 8.087, "c": 3.476}, "sites": [["Zr", "3f", 0.3927, 0, 0], ["Zr", "3g", 0.7478, 0, 0.5], ["Cu", "1a", 0, 0, 0], ["In", "2d", "1/3", "2/3", 0.5]], "relaxed_in": "r²SCAN", "starting_structure": "a calculated one from the Alexandria database"}, "values": {"sites": {"Zr1": {"Vzz_1e21_V_per_m2": -7.69, "asymmetry": 0.6, "isotope": "91Zr", "quadrupole_coupling_size_MHz": 32.7, "highest_NQR_line_MHz": 9.24}, "Zr2": {"Vzz_1e21_V_per_m2": -1.56, "asymmetry": 0.03, "isotope": "91Zr", "quadrupole_coupling_size_MHz": 6.62, "highest_NQR_line_MHz": 1.99}, "Cu": {"Vzz_1e21_V_per_m2": 5.85, "asymmetry": 0.0, "Vzz_axis": "along c", "isotope": "63Cu", "quadrupole_coupling_size_MHz": 31.1, "highest_NQR_line_MHz": 15.6}, "In": {"Vzz_1e21_V_per_m2": 17.0, "asymmetry": 0.0, "isotope": "115In", "quadrupole_coupling_size_MHz": 317, "highest_NQR_line_MHz": 52.9}}}, "ground_state": {"method": "r²SCAN", "program": "dft", "energy_above_hull_meV_per_atom": 62, "magnetic_order": "none"}, "notes_on_the_results": {"notes": ["By Löwdin's projections, Cu's d orbitals hold 9.57 electrons, and dxy + dx²−y² − (dxz + dyz)/2 − dz² is +0.01, with z along the axis of Vzz. These counts move charge from anions to cations, so they compare only between sites with like neighbours, and to about 0.03 electron. A positive imbalance makes Vzz more positive, but uneven p orbitals, which aren't counted, often outweigh it.", "At Zr1, Zr2 and In, a coarser mesh of k-points may change the gradient by up to a quarter, or by 0.04 × 10²¹ V/m² where it is small."]}, "run_times": {"this_property": ["r²SCAN single point with electric field gradients (9 atoms, 2,400 k-points): 26 s on 16 vCPUs (AMD EPYC).", "r²SCAN single point with electric field gradients (9 atoms, 1,152 k-points): 35 s on 4 vCPUs (AMD EPYC).", "r²SCAN single point (9 atoms, 504 k-points): 34 s on 4 vCPUs (AMD EPYC).", "Together these used 12 vCPU-minutes."]}}